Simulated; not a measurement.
{"title": "A matched pair for the selective deposition of HfO₂: Hf(NMe₂)₄, with PhCOOH as the inhibitor, on W(110) and on HfO₂", "precursor": "Hf(NMe₂)₄ [tetrakis(dimethylamido)hafnium]", "inhibitor": "PhCOOH [benzoic acid]", "series": ["Selective deposition: Hf(NMe₂)₄ [tetrakis(dimethylamido)hafnium], after each inhibitor, on two surfaces. The first is bare W(110), and the second is amorphous HfO₂ with 6.7 OH per nm²"], "method": "Plane-wave PAW DFT, on periodic slabs. Learned potentials quenched any glass and proposed the poses and paths, and r²SCAN+rVV10 refined the lowest, so it gives the structures, bond lengths and charges. The other functionals' energies are single points on those structures, with hybrids only where the slab has a gap. A lower pose or path may exist, and only a few sorts of first reaction were searched. On a layer those were up to three sorts at what is left of the surface, and one attack on the inhibitor.", "known_errors": "Such calculations failed our test of whether they predict a measured selectivity. A kinetic rule, which we fixed beforehand, turned their energies into a call of growth on one surface, on the other, or with no selectivity. It was right for 22 of 50 published cases (44%), where always saying “no selectivity” is right for 25. Of the 25 selective cases it got 6 and had 3 backwards, and it called 9 of the other 25 selective. Where all the functionals agreed it was right for 19 of 38. On 24 further cases it got 11, as does that same guess. This tests the slabs, the energies and that rule together, and says nothing of any one energy's accuracy. The simpler comparisons of rates that are given here weren't tested themselves, and neither they nor the methods' agreement should be read as a forecast of whether or where a film grows. Each surface is one small, ideal patch, which is taken to stay as it is. A rate is that of the most reactive site that was found, however scarce, so a face with few such sites can seem as reactive as one with many. Steps, grain boundaries, dirt, later reactions, the precursor's decomposition in the gas and the growth of nuclei are left out, so a ratio of first steps' rates isn't a film's selectivity. This method's transition states missed our check against measurements: r²SCAN+rVV10 put 18 of 19, mostly of small molecules on silicon and metals, lower against the gas than experiments do, and was off by 0.38 eV on average (76% of their mean size, or 3.7 decades in a rate at 250 °C), and rev-vdW-DF2 by 0.30 eV (59%). A second check judged r²SCAN+rVV10's mean errors by pass marks that we fixed beforehand. Its measurements are mostly of small molecules, and its desorptions mostly of weakly bound ones, near 200 K. The 55 free-energy barriers to desorption from metals were 22% off, mostly too high, which passes, but is no better than guessing one value for all (rev-vdW-DF2 was 30% off, mostly too low, and misses). Without Au and Ag r²SCAN+rVV10's error is 32%, which would miss. The 31 on bare oxides and graphite were 18% off, which passes (rev-vdW-DF2 was 29% off, and misses). The 20 prefactors of desorption were 1.5 decades off, mostly too high, which only just passes, but is no better than guessing one value for all. The 16 free-energy barriers to a first reaction on metals were 26% off, mostly too low, which misses (rev-vdW-DF2 was 26% off, mostly too low, and misses). The 14 free-energy barriers to a layer's decomposition on metals were 51% off, mostly too high, which misses, and is no better than guessing one value for all (rev-vdW-DF2 was 50% off, and misses). The worst was four times too high, in a perfect layer that left its fragments no free site, and 3 more layers gave no value. The 10 chances that a precursor reacts at a collision were 4.2 decades off, too high in 8, which misses, and is no better than guessing one value for all (rev-vdW-DF2 was 4.0 decades off, too high in 8, and misses). About half of those references are our estimates from the dose that saturates a face, whereas the calculation is for its best site. The 12 chances that H₂ or CH₄ reacts at a collision with a metal were 1.6 decades off, too high in 12, which passes (rev-vdW-DF2 was 1.0 decades off, too high in 10, and passes). The 43 full layers' densities were 27% off, which misses. On metals the outcome was right for 42 of 43 molecules that react on heating, and 18 of 27 that leave whole, which misses. Another 5 of its slowest cases hadn't ended. No rate was checked for a precursor of Mo, Ru or Hf, on a native oxide, or for any precursor on a layer.", "definitions": "Energies are electronic ones, in eV, with no zero-point term. A binding energy, a top and a reaction energy count from the surface and the molecule apart, and are negative where they lie lower. A reaction's top is its highest saddle, or what stands in for one, and its products may lie higher still. Its barrier is that top above the whole molecule's bound state, as it's given. No barrier was searched between that state and the gas or a path's start, so the desorption barrier is taken as the binding's size. A reaction's values are those of the site where its path was followed, and its product may lie lower at another. A table of the fastest reaction's rates takes each method's own fastest at each temperature. But on a layer each reaction's way in from the gas was followed too, and gives the top where it's the harder step. A layer's loss counts from the intact layer, with any co-reactant apart. It's that of one of the better-held molecules, so a weaker one may go sooner, and the last ones later. A method that has no value for it is given r²SCAN+rVV10's in the fates. Those and the uptakes are a freshly dosed layer's, before any co-reactant. A star marks what is bound to the surface, and ·H a molecule or ligand that has taken up a hydrogen.", "rates": {"about": "Rates are by transition-state theory, from each named method's energies on r²SCAN+rVV10's structures, with a value for each temperature. The spread is the range of the methods' logarithms. rev-vdW-DF2 and optB88-vdW are close kin, so their agreement shows little. Gases are ideal, with their translation, rigid rotation, symmetry number and spin. Calculated vibrations are r²SCAN+rVV10's harmonic ones, of the whole molecule and of the surface's light atoms that it engages. A small imaginary one counts as real, and any under 50 cm⁻¹ is raised to that. Estimated vibrations come from a rule of ours, which turns a gas's rigid motions into soft vibrations and is fitted to calculated ones, so their prefactors are only typical ones. On 919 calculated states, most of them outside that fit, it misses the free energy's thermal part by 12% on average (about 13-fold in a rate at 280 °C), and by far more with bulky ligands, so it's shifted to match a like calculated state where there is one. For a bulky precursor that is bonded or reacting on an insulator's layer, that shift instead comes from fits of ours to how tightly its structure is held, made on about 4,000 calculated states. With each face left out in turn, they miss those states' thermal part by 5% on average (about threefold in a rate at 250 °C). They're less sure in the most crowded states, and at a top that is no saddle. On a conductor's layer the same fits are used, and are less sure, since they were made on insulators. They're corrected there by half of their mean miss on the clean face, for that precursor or else for others. Every site is taken to cover 0.2 nm², to match the calculated one, to ignore its neighbours and to trap each molecule that strikes it while it's empty. Desorption follows from that by detailed balance. “At once” marks a constant over kT/h, about 10¹³ s⁻¹, where this theory fails and no spread is given. A reaction's rate is how fast an unreacted site is converted for good, if that were its only reaction. A product can fall back until its by-product leaves, or until a further step uses it up, which is assumed to take a second. Only the time that a site spends unreacted is counted, so a rate can exceed that step's. A layer's group that leaves as a molecule counts as lost only once it's in the gas. An H atom that splits off an arriving molecule on a metal is assumed not to return. The rate includes the wait for a molecule, so it can't exceed the collisions, and methods that all reach that limit may still differ on the barrier. Tunnelling, other conformers and a weakly bound molecule's free gliding are left out, so the spread isn't the whole error. These are single steps on an ideal face, and not rates of growth.", "celsius": [150, 250, 350], "pressures_Pa": {"precursor": 10, "inhibitor": 100}}, "surfaces": {"W(110)": {"is": "bare W(110)", "work_function_eV": {"r²SCAN+rVV10": 4.99}}, "HfO₂": {"is": "amorphous HfO₂ with 6.7 OH per nm²", "note": "This is one patch of 1.2 nm² of one glass, whose sites differ from each other and from other patches'.", "slab's_band_edges_from_the_vacuum_eV": {"r²SCAN+rVV10": {"highest_filled": -5.69, "lowest_empty": -1.4}, "HSE06-D3(BJ)": {"highest_filled": -6.39, "lowest_empty": -1.07}}}}, "precursor_on_the_clean_surfaces": {"W(110)": {"cell": "1.13 nm², 64 atoms before the gas, 3×3 k-points and 510 eV", "whole_molecule": {"held_by": "3 bonds between its Hf and the face's W and 3 bonds between its N and the face's W", "shortest_distances_Å": {"its Hf to the face's W": 2.97, "its N to the face's W": 2.3}, "its_most_stretched_bond": "Hf–N, by 7%", "bader_charge_of_the_bound_molecule_e": -0.37, "binding_energy_eV": {"r²SCAN+rVV10": -4.02, "rev-vdW-DF2": -3.41, "optB88-vdW": -3.36, "spread": "0.66 eV (16%)"}, "vibrations": "calculated", "desorption": {"log10_rate_constant_per_second": {"r²SCAN+rVV10": [-23.7, -14.6, -8.5], "rev-vdW-DF2": [-16.6, -8.8, -3.6], "optB88-vdW": [-15.9, -8.3]}}}, "fastest_reaction_by_r²SCAN+rVV10_at_250_C": {"equation": "Hf(NMe₂)₄ → C₈H₂₃HfN₄* + H*, by C–H scission", "sort": "scission of one of its C–H bonds", "lengths_at_its_top_Å": {"C–H, parting": 1.48}, "bader_charge_of_the_gas's_atoms_at_its_end_e": -1.24, "reaction_energy_eV": {"r²SCAN+rVV10": -4.89, "rev-vdW-DF2": -4.13, "optB88-vdW": -3.96, "spread": "0.93 eV (19%)"}, "vibrations": "calculated"}, "other_reactions": [{"equation": "Hf(NMe₂)₄ → Hf(NMe₂)₃* + NMe₂*", "doubts": ["Some of these results are doubtful; see the notes after them."], "r²SCAN+rVV10": {"reaction_energy_eV": -4.24}, "notes_on_the_results": {"doubts": ["At 250 °C its product mostly falls back.", "One of its bonds parts where no saddle was located, so its saddle is that of another stage."]}}]}, "HfO₂": {"cell": "1.19 nm², 105 atoms before the gas, 1×1 k-points and 540 eV", "doubts": ["Some of these results are doubtful; see the notes after them."], "whole_molecule": {"held_by": "1 bond between its Hf and the face's O, 1 bond between its N and the face's Hf and 1 hydrogen bond between its N and the face's H", "shortest_distances_Å": {"its Hf to the face's O": 2.13, "its N to the face's Hf": 2.33, "its N to the face's H": 1.88}, "its_most_stretched_bond": "Hf–N, by 11%", "bader_charge_of_the_bound_molecule_e": 0.07, "binding_energy_eV": {"r²SCAN+rVV10": -2.19, "rev-vdW-DF2": -1.83, "optB88-vdW": -2.14, "HSE06-D3(BJ)": -2.18, "ωB97M-V": -2.24, "spread": "0.41 eV (19%)"}, "vibrations": "calculated", "desorption": {"log10_rate_constant_per_second": {"r²SCAN+rVV10": [-2.5, 2.2, 5.5], "rev-vdW-DF2": [1.7, 5.7, 8.3], "optB88-vdW": [-1.9, 2.7, 5.9], "HSE06-D3(BJ)": [-2.4, 2.3, 5.5], "ωB97M-V": [1.7, 5.0]}}}, "fastest_reaction_by_r²SCAN+rVV10_at_250_C": {"equation": "O–H* + Hf(NMe₂)₄ → O–Hf(NMe₂)₃* + HNMe₂", "doubts": ["Some of these results are doubtful; see the notes after them."], "sort": "exchange of its NMe₂ with the face's O–H", "lengths_at_its_top_Å": {"O–H, parting": 1.1, "H–N, forming": 1.5, "Hf–O, forming": 2.56}, "desorption_barrier_of_the_by_product_eV": {"r²SCAN+rVV10": 1.08, "rev-vdW-DF2": 0.94, "optB88-vdW": 1.08, "HSE06-D3(BJ)": 0.92, "ωB97M-V": 1.17, "spread": "0.25 eV (23%)"}, "vibrations": "calculated and estimated", "notes_on_the_results": {"doubts": ["Another proposed path, which might be lower, came to nothing in DFT."]}}, "other_reactions": [{"equation": "Hf(NMe₂)₄ → HfC₈H₂₄N₄(H)*, with what it took from the face in brackets", "no_result": "DFT followed it, but its top, its product or its rate was unsound, so its values are left out. As calculated it wasn't clearly faster than those that are given, though it might be."}, {"equation": "Hf(NMe₂)₄ → Hf(NMe₂)₃* + NMe₂*", "no_result": "DFT followed it, but its top, its product or its rate was unsound, so its values are left out. As calculated it wasn't clearly faster than those that are given, though it might be."}], "notes_on_the_results": {"doubts": ["The face has rearranged under the bound molecule, in that 1 of its Hf–O bonds parted. The binding includes that, and no barrier to it was searched for."]}}}, "inhibitor_on_the_clean_surfaces": {"W(110)": {"cell": "1.13 nm², 64 atoms before the gas, 3×3 k-points and 540 eV", "whole_molecule": {"held_by": "2 bonds between its O and the face's W and 12 bonds between its C and the face's W", "shortest_distances_Å": {"its O to the face's W": 2.05, "its C to the face's W": 2.19}, "its_most_stretched_bond": "O–C, by 10%", "bader_charge_of_the_bound_molecule_e": -1.86, "binding_energy_eV": {"r²SCAN+rVV10": -4.4, "rev-vdW-DF2": -3.76, "optB88-vdW": -3.42, "spread": "0.98 eV (22%)"}, "vibrations": "calculated", "desorption": {"log10_prefactor_per_second_at_250_C": 20.3, "log10_rate_constant_per_second": {"r²SCAN+rVV10": [-33.0, -22.8, -15.9], "rev-vdW-DF2": [-25.4, -16.7, -10.8], "optB88-vdW": [-21.3, -13.3, -8.0], "spread": [11.7, 9.5, 7.9]}}}, "fastest_reaction_by_r²SCAN+rVV10_at_250_C": {"equation": "PhCOOH → C₇H₅O₂* + H*, by O–H scission", "doubts": ["Some of these results are doubtful; see the notes after them."], "sort": "scission of its O–H bond", "lengths_at_its_top_Å": {"O–H, parting": 1.25}, "bader_charge_of_the_gas's_atoms_at_its_end_e": -2.74, "reaction_energy_eV": {"r²SCAN+rVV10": -5.74, "rev-vdW-DF2": -5.0, "optB88-vdW": -4.66, "spread": "1.08 eV (19%)"}, "vibrations": "calculated", "log10_prefactor_per_second_at_250_C": 13.1, "notes_on_the_results": {"doubts": ["Its reaction energy is that of a lower form of the product, to which no way was calculated."]}}, "other_reactions": [{"equation": "PhCOOH → C₇H₅O₂* + H*, by C–H scission", "r²SCAN+rVV10": {"reaction_energy_eV": -4.48}}]}, "HfO₂": {"cell": "1.19 nm², 105 atoms before the gas, 1×1 k-points and 540 eV", "whole_molecule": {"held_by": "1 bond between its O and the face's Hf and 1 hydrogen bond between its H and the face's O", "shortest_distances_Å": {"its O to the face's Hf": 2.29, "its H to the face's O": 1.55}, "its_most_stretched_bond": "O–H, by 6%", "bader_charge_of_the_bound_molecule_e": -0.03, "binding_energy_eV": {"r²SCAN+rVV10": -1.76, "rev-vdW-DF2": -1.48, "optB88-vdW": -1.74, "HSE06-D3(BJ)": -1.84, "ωB97M-V": -1.8, "spread": "0.36 eV (20%)"}, "vibrations": "calculated", "desorption": {"log10_rate_constant_per_second": {"r²SCAN+rVV10": [-1.5, 2.3, 4.9], "rev-vdW-DF2": [1.8, 7.2], "optB88-vdW": [-1.3, 2.5], "HSE06-D3(BJ)": [-2.5, 1.6, 4.3], "ωB97M-V": [-2.0, 2.0, 4.6]}}}, "fastest_reaction_by_r²SCAN+rVV10_at_250_C": {"equation": "OH* + PhCOOH → C₇H₅O₂* + H₂O (one of its paths)", "sort": "condensation of its O–H with the face's O–H group", "lengths_at_its_top_Å": {"O–H, parting": 1.16, "H–O, forming": 1.28, "Hf–O, forming": 2.36}, "reaction_energy_with_the_by_product_in_the_gas_eV": {"r²SCAN+rVV10": -0.6, "rev-vdW-DF2": -0.49, "optB88-vdW": -0.65, "HSE06-D3(BJ)": -0.81, "ωB97M-V": -0.66, "spread": "0.32 eV (53%)"}, "desorption_barrier_of_the_by_product_eV": {"r²SCAN+rVV10": 0.87, "rev-vdW-DF2": 0.71, "optB88-vdW": 0.75, "HSE06-D3(BJ)": 0.7, "ωB97M-V": 0.76, "spread": "0.17 eV (20%)"}, "vibrations": "calculated and estimated", "log10_prefactor_per_second_at_250_C": 13.2}, "other_reactions": [{"equation": "PhCOOH → C₇H₅O₂* + H*, by O–H scission", "r²SCAN+rVV10": {"reaction_energy_eV": -1.66}, "notes_on_the_results": {"doubts": ["No barrier was found.", "At 250 °C its product mostly falls back."]}}, {"equation": "OH* + PhCOOH → C₇H₅O₂* + H₂O (one of its paths)", "doubts": ["Some of these results are doubtful; see the notes after them."], "r²SCAN+rVV10": {"reaction_energy_with_the_by_product_in_the_gas_eV": 0.11}, "notes_on_the_results": {"doubts": ["No barrier was found.", "At 250 °C its product mostly falls back.", "Its rate has the by-product leave before the product takes its settled form. If the two go together, the reaction may last more readily than its rate says, by up to 4.7 decades in r²SCAN+rVV10 at 250 °C."]}}]}}, "inhibitor_layers": {"W(110)": {"form": "a layer of C₇H₅O₂ from PhCOOH, held by O–W and C–W bonds (PhCOOH → C₇H₅O₂* + ½ H₂)", "molecules_in_the_cell": 3, "molecules_per_nm2": 2.0, "height_Å": 2.9, "bonds_to_the_face": {"O–W": {"for_each_molecule": 2.0, "mean_Å": 2.04}, "C–W": {"for_each_molecule": 11.7, "mean_Å": 2.44}}, "share_of_the_face_hidden_from_above": 0.88, "widest_opening_from_above_Å": 1.3, "widest_opening_with_one_missing_Å": 6.6, "energy_of_adding_the_first_eV": {"r²SCAN+rVV10": -4.4, "rev-vdW-DF2": -3.9, "optB88-vdW": -3.66, "spread": "0.74 eV (17%)"}}, "HfO₂": {"form": "a layer of C₇H₅O₂ from PhCOOH, held by O–Hf bonds, in place of some of the face's OH (PhCOOH + OH* → C₇H₅O₂* + H₂O)", "doubts": ["Some of these results are doubtful; see the notes after them."], "molecules_in_the_cell": 6, "molecules_per_nm2": 5.0, "height_Å": 5.6, "bonds_to_the_face": {"O–Hf": {"for_each_molecule": 2.2, "mean_Å": 2.24}, "C–Hf": {"for_each_molecule": 0.3, "mean_Å": 2.66}}, "hydrogen_bonds": {"the face's O–H to its O": {"for_each_molecule": 0.2, "mean_Å": 2.09}}, "share_of_the_face_hidden_from_above": 0.98, "widest_opening_from_above_Å": 0.9, "widest_opening_with_one_missing_Å": 1.9, "face's_protons_left_in_the_cell": {"O–H": 2}, "energy_of_adding_the_first_eV": {"r²SCAN+rVV10": -0.8, "rev-vdW-DF2": -0.66, "optB88-vdW": -0.79, "HSE06-D3(BJ)": -0.84, "ωB97M-V": -0.83, "spread": "0.18 eV (22%)"}, "loss_by_heat": {"equation": "C₇H₅O₂* + H* → PhCOOH", "doubts": ["Some of these results are doubtful; see the notes after them."], "note": "In r²SCAN+rVV10 its top is crossed far faster than this, and the rate is set by the escape of what leaves.", "reaction_energy_with_the_by_product_adsorbed_eV": {"r²SCAN+rVV10": 0.66, "rev-vdW-DF2": 0.56, "optB88-vdW": 0.57, "HSE06-D3(BJ)": 0.64, "ωB97M-V": 0.73, "spread": "0.17 eV (26%)"}, "reaction_energy_with_the_by_product_in_the_gas_eV": {"r²SCAN+rVV10": 1.83, "rev-vdW-DF2": 1.46, "optB88-vdW": 1.81, "HSE06-D3(BJ)": 1.76, "ωB97M-V": 2.05, "spread": "0.59 eV (32%)"}, "vibrations": "calculated", "log10_rate_per_molecule_per_second": {"r²SCAN+rVV10": [-1.1, 2.8, 5.5], "rev-vdW-DF2": [3.3, 6.3, 7.8], "optB88-vdW": [-0.9, 3.0, 5.7], "HSE06-D3(BJ)": [-0.3, 3.5, 6.0], "ωB97M-V": [-3.7, 0.8, 3.8], "spread": [7.0, 5.5, 4.0]}, "notes_on_the_results": {"doubts": ["The step C₇H₅O₂* + H* → PhCOOH uses up a cell's 2 remaining acidic H, so by itself it can take at most 2 of its 6 molecules, and only thins the layer.", "The layer is crowded, in that its weakest molecule gains 0.4 eV less than a lone one in r²SCAN+rVV10. Any one molecule's loss can relieve that, so a fast loss may only thin the layer."]}}, "notes_on_the_results": {"doubts": ["The layer with a hole lies 0.3 eV above the best packing of as many molecules, and one of its face's atoms is 2.2 Å from its place on the clean face. So the hole may be more reactive than a site that was never filled."]}}}, "precursor_on_a_full_layer": {"W(110)": {"cell": "1.48 nm², with 126 atoms in the slab and its layer, 2×2 k-points and a cutoff of 540 eV", "whole_molecule": {"held_by": "no bond or hydrogen bond, going by distances", "shortest_distances_Å": {"its H to an inhibitor's H": 2.21}, "height_of_its_Hf_above_the_undisturbed_layer's_highest_heavy_atom_Å": 3.8, "bader_charge_of_the_bound_molecule_e": 0.04, "binding_energy_eV": {"r²SCAN+rVV10": -0.91, "rev-vdW-DF2": -0.76, "optB88-vdW": -1.06, "spread": "0.30 eV (33%)"}, "vibrations": "estimated", "desorption": {"log10_prefactor_per_second_at_250_C": 19.1, "log10_rate_constant_per_second": {"r²SCAN+rVV10": [9.6, 11.5, 12.7], "rev-vdW-DF2": [11.4, 12.9, "at once"], "optB88-vdW": [7.8, 9.9, 11.4], "spread": [3.6, 3.0, null]}}}, "fastest_reaction_by_r²SCAN+rVV10_at_250_C": {"equation": "Hf(NMe₂)₄ → C₈H₂₃HfN₄* + H*, by C–H scission", "doubts": ["Some of these results are doubtful; see the notes after them."], "sort": "scission of one of its C–H bonds", "lengths_at_its_top_Å": {"C–H, parting": 1.6}, "reaction_energy_eV": {"r²SCAN+rVV10": -0.95, "rev-vdW-DF2": -0.72, "optB88-vdW": -1.05, "spread": "0.33 eV (35%)"}, "vibrations": "estimated", "log10_prefactor_per_second_at_250_C": 11.1, "notes_on_the_results": {"doubts": ["By r²SCAN+rVV10 at 250 °C its H could return within a second, so its rate holds only if that H is carried off."]}}, "other_reactions": [{"equation": "Hf(NMe₂)₄ → Hf(NMe₂)₃* + NMe₂*", "doubts": ["Some of these results are doubtful; see the notes after them."], "r²SCAN+rVV10": {"reaction_energy_eV": -0.5}, "notes_on_the_results": {"doubts": ["The search moved inhibitors by up to 3.5 Å across the face, and the energies include that. No barrier to those moves was calculated, so the layer may block more than this shows."]}}, {"equation": "[C₇H₅O₂]* + Hf(NMe₂)₄ → NMe₂* + [C₇H₅O₂]Hf(NMe₂)₃*, where the inhibitor's group is in square brackets", "r²SCAN+rVV10": {"reaction_energy_eV": -0.39}}]}, "HfO₂": {"note": "These take the layer as given, though r²SCAN+rVV10 doesn't show it to stay at 250 or 350 °C.", "cell": "1.19 nm², with 177 atoms in the slab and its layer, 1×1 k-points and a cutoff of 540 eV", "not_searched": ["The clean face's reaction Hf(NMe₂)₄ → Hf(NMe₂)₃* + NMe₂* wasn't searched here."], "whole_molecule": {"held_by": "no bond or hydrogen bond, going by distances", "shortest_distances_Å": {"its H to an inhibitor's H": 2.09}, "height_of_its_Hf_above_the_undisturbed_layer's_highest_heavy_atom_Å": 1.1, "bader_charge_of_the_bound_molecule_e": 0.01, "binding_energy_eV": {"r²SCAN+rVV10": -0.74, "rev-vdW-DF2": -0.65, "optB88-vdW": -1.01, "HSE06-D3(BJ)": -0.79, "spread": "0.36 eV (49%)"}, "vibrations": "estimated", "desorption": {"log10_rate_constant_per_second": {"r²SCAN+rVV10": [11.6, "at once", "at once"], "rev-vdW-DF2": [12.6, "at once", "at once"], "optB88-vdW": [8.4, 10.4, 11.8], "HSE06-D3(BJ)": [11.0, 12.5, "at once"], "spread": [4.2, null, null]}}}}}, "precursor_on_a_layer_with_one_molecule_missing": {"W(110)": {"cell": "1.48 nm², with 112 atoms in the slab and its layer, 2×2 k-points and a cutoff of 540 eV", "not_searched": ["No further reaction was searched, since in the learned potential the precursor reacts freely with the face itself."], "whole_molecule": {"held_by": "bonding of its Hf to the face's W, bonding of its N to the face's W and bonding of its C to the face's W", "shortest_distances_Å": {"its N to the face's W": 2.26, "its Hf to the face's W": 2.89}, "height_of_its_Hf_above_the_undisturbed_layer's_highest_heavy_atom_Å": 0.4, "bader_charge_of_the_bound_molecule_e": -0.2, "binding_energy_eV": {"r²SCAN+rVV10": -2.3, "rev-vdW-DF2": -1.66, "optB88-vdW": -1.68, "spread": "0.64 eV (28%)"}, "vibrations": "estimated", "desorption": {"log10_prefactor_per_second_at_250_C": 25.9, "log10_rate_constant_per_second": {"r²SCAN+rVV10": [-0.7, 4.4, 7.8], "rev-vdW-DF2": [6.9, 10.5, 13.0], "optB88-vdW": [6.6, 10.3, 12.8], "spread": [7.6, 6.1, 5.2]}}}, "fastest_reaction_by_r²SCAN+rVV10_at_250_C": {"equation": "Hf(NMe₂)₄ → C₈H₂₃HfN₄* + H*, by C–H scission", "doubts": ["Some of these results are doubtful; see the notes after them."], "sort": "scission of one of its C–H bonds", "lengths_at_its_top_Å": {"C–H, parting": 1.49}, "reaction_energy_eV": {"r²SCAN+rVV10": -2.46, "rev-vdW-DF2": -1.82, "optB88-vdW": -1.83, "spread": "0.64 eV (26%)"}, "vibrations": "estimated", "log10_prefactor_per_second_at_250_C": 13.2, "notes_on_the_results": {"doubts": ["By r²SCAN+rVV10 at 250 °C its H could return within a second, so its rate holds only if that H is carried off."]}}}, "HfO₂": {"note": "These take the layer as given, though r²SCAN+rVV10 doesn't show it to stay at 250 or 350 °C.", "cell": "1.19 nm², with 165 atoms in the slab and its layer, 1×1 k-points and a cutoff of 540 eV", "not_searched": ["The clean face's reaction Hf(NMe₂)₄ → Hf(NMe₂)₃* + NMe₂* wasn't searched here."], "whole_molecule": {"held_by": "no bond or hydrogen bond, going by distances", "shortest_distances_Å": {"its C to an inhibitor's H": 2.6}, "height_of_its_Hf_above_the_undisturbed_layer's_highest_heavy_atom_Å": 1.1, "bader_charge_of_the_bound_molecule_e": 0.0, "binding_energy_eV": {"r²SCAN+rVV10": -0.76, "rev-vdW-DF2": -0.65, "optB88-vdW": -0.99, "HSE06-D3(BJ)": -0.8, "spread": "0.34 eV (45%)"}, "vibrations": "estimated", "desorption": {"log10_prefactor_per_second_at_250_C": 19.1, "log10_rate_constant_per_second": {"r²SCAN+rVV10": [11.4, 12.9, "at once"], "rev-vdW-DF2": [12.7, "at once", "at once"], "optB88-vdW": [8.6, 10.6, 12.0], "HSE06-D3(BJ)": [10.9, 12.5, "at once"], "spread": [4.1, null, null]}}}, "other_reactions": [{"equation": "O–H* + Hf(NMe₂)₄ → O–Hf(NMe₂)₃* + HNMe₂", "doubts": ["Its way in between the inhibitors wasn't followed all the way from the gas, and may have a higher point.", "Some of these results are doubtful; see the notes after them."], "r²SCAN+rVV10": {"reaction_energy_with_the_by_product_in_the_gas_eV": 0.6}, "notes_on_the_results": {"doubts": ["Its saddle wasn't followed down to the reactants and the products.", "The search moved inhibitors by up to 2.1 Å across the face, and the energies include that. No barrier to those moves was calculated, so the layer may block more than this shows.", "The search drew one of the face's own O atoms 2.3 Å up, and the energies include that. No barrier to that was calculated.", "The search drew one of the face's own O atoms 2.4 Å up in the products, and the energies include that. No barrier to that was calculated.", "Other bonds changed too, or an inhibitor was pushed up, and the energies include that."]}}]}}, "comparison": {"about": "These are calculated steps on ideal slabs, and no forecast of whether or where a film grows, even where the methods agree. A rule that we built on such steps called 22 of 50 published cases of selective deposition rightly (44%), where always saying “no selectivity” gets 25. What follows comes from the same states as the rates above. The precursor's uptake is how often an empty site gains it for at least a second. Where the bound molecule stays that long, every collision is assumed to count, less any that a calculated saddle before that state turns back. Otherwise it's the collisions times the chance of its likeliest reaction that leaves its central atom there. It has a range where a product can fall back or carry that atom off, or where the whole molecule, if it ignored its neighbours, would fill most sites but leaves within a second, as the further step that uses that state up takes a second or no time. Where r²SCAN+rVV10 has a by-product leave within that second, its calculated exit is the further step, and gives no range. By our own criterion the inhibitor stays where a lone molecule takes the layer's form within 100 s at 100 Pa, and then can't return to the gas within a second. A form that loses an H to a metal, or an acidic one to a bare metallic nitride's N or a metal's adsorbed O (whose hop to the metal is assumed), stays instead unless it's over 0.2 eV uphill in free energy, with that H adsorbed or gone as H₂ at 0.1 Pa, and always where we lack the H's energy. The layer is then taken to be complete, unless heat removes one of its molecules, or takes one over the top of a scission on a metal (other than a β hydrogen's), within a second, which may only thin it, and the precursor then has no rate. Nor has it where a form that wouldn't last crosses such a top, or loses one of two fragments other than H, sooner than it returns to the gas. Otherwise, where no form stays the surface is taken to be clean, though a few molecules may still break there, and where only another form does, whose layer wasn't calculated, the precursor has no rate. A layer is full by our own cut-off on what a further molecule gains, and a missing molecule's site is as it was before the inhibitor came. Further bonds, cross-links and reactions of a molecule's leftover ligands are left out, and only a few sorts of loss were searched. A form that has given off a by-product is assumed not to return, though on a hydroxylated oxide it might, by taking a neighbouring OH's proton.", "the_inhibitor's_fate": {"W(110)": {"note": "These leave out its decomposition, which has no calculated rate.", "r²SCAN+rVV10": ["stays unless it decomposes", "stays unless it decomposes", "stays unless it decomposes"], "rev-vdW-DF2": ["stays unless it decomposes", "stays unless it decomposes", "stays unless it decomposes"], "optB88-vdW": ["stays unless it decomposes", "stays unless it decomposes", "stays unless it decomposes"]}, "HfO₂": {"r²SCAN+rVV10": ["stays", "is thinned by heat", "is thinned by heat"], "rev-vdW-DF2": ["is thinned by heat", "is thinned by heat", "is thinned by heat"], "optB88-vdW": ["stays", "is thinned by heat", "is thinned by heat"], "HSE06-D3(BJ)": ["stays", "is thinned by heat", "is thinned by heat"], "ωB97M-V": ["stays", "is thinned by heat", "is thinned by heat"]}}, "log10_of_the_precursor's_uptake_on_W(110)_over_that_on_HfO₂": {"without the inhibitor": {"r²SCAN+rVV10": [0.0, 0.0, 0.0], "rev-vdW-DF2": [0.0, 0.0, 0.2], "optB88-vdW": [0.0, 0.0, 0.0], "spread": [0.0, 0.0, 0.2]}}, "at_250_C": {"the inhibitor": "By r²SCAN+rVV10, on W(110) the inhibitor stays unless it decomposes, and on HfO₂ it is thinned by heat. On W(110) one more molecule would still lower the free energy, by about 0.5 eV, so a real layer may be denser, and may block better. On W(110) no rate is given for the layer's loss by heat or H₂O. On HfO₂ heat removes a better-held molecule of the layer in about 10^-3 s (C₇H₅O₂* + H* → PhCOOH, +1.8 eV), but that uses up the acidic H, and so only thins it. What that leaves can differ from the calculated gap.", "without the inhibitor": "By r²SCAN+rVV10, on W(110) the precursor binds by 4.0 eV and stays, and is assumed to be taken up at every collision, which is an upper limit, as any barrier on its way in is left out. On HfO₂ the precursor is taken up by reacting (O–H* + Hf(NMe₂)₄ → O–Hf(NMe₂)₃* + HNMe₂), at about 10^4 s⁻¹. Its calculated uptake is within tenfold on the two by all 3 methods. It's over 1 s⁻¹ on both by all 3 methods."}}, "run_times": {"about": "Measured hours of all the calculations that this pair draws on, most of which other records share. A card is a GPU.", "programs": ["dft", "dft", "PET-MAD-S 1.6.0", "simple-dftd3 1.7"], "r²SCAN+rVV10": {"core_hours": 1803.54}, "rev-vdW-DF2": {"core_hours": 173.87}, "optB88-vdW": {"core_hours": 185.68}, "HSE06-D3(BJ)": {"core_hours": 230.3, "card_hours": 0.07}, "ωB97M-V": {"core_hours": 323.22, "card_hours": 0.16}, "searches, and other runs": {"core_hours": 686.48, "card_hours": 0.34}}}